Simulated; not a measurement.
{"formula": "Ca5Pd2In", "space_group": "I4/mcm", "property": "optical response and colour of a metal", "method": {"name": "r²SCAN", "program": "dft", "known_error": "In our tests on 21 metals, its reflectance near 633 nm missed the measured one by 4 percentage points in the median, but by 19 to 28 in copper, TiN and AuAl₂, and in an earlier test by 38 in VN."}, "notes": ["The spectrum is that of independent particles, without local fields or spin–orbit coupling. The free electrons' damping isn't calculated, but taken as 0.1 eV. The transitions between bands are smeared by 0.1 eV, and their lifetimes, which would smooth peaks and dips, are left out.", "A reflectance is a flat surface's at normal incidence, and the colour is that of its mirror reflection in daylight. They and ε are means over polarisations. The film is free-standing and has that mean ε, and the sunlight is AM1.5G. The sphere is far smaller than the wavelength, and a value for a range is a mean over photon energy.", "The lowest plasmon is taken as the first energy at which ε₁ rises through zero with an ε₂ under 2, or under 5 if that zero is sharp. The strongest peak of energy loss can lie far higher. Over 8 eV ε₁ often grazes zero, so the plasmon can be many eV wide, and another zero could have counted. Its energy hasn't been tested against measurement."], "structure": {"cell": {"a": 7.904, "c": 14.469}, "sites": [["Ca", "4c", 0, 0, 0], ["Ca", "16l", 0.1694, 0.6694, 0.1363], ["Pd", "8h", 0.3762, 0.8762, 0], ["In", "4a", 0, 0, 0.25]], "relaxed_in": "r²SCAN", "starting_structure": "a calculated one from the Alexandria database"}, "values": {"unscreened_plasma_energy_of_free_electrons_eV": 2.15, "least_unscreened_plasma_energy_over_polarisations_eV": 2.05, "polarisation_of_plasmon_and_onset": "none, as they are those of the mean ε", "lowest_plasmon_eV": 9.8, "interband_onset_eV": null, "reflectance_percent": {"450 nm": 58, "550 nm": 60, "633 nm": 65, "650 nm": 66}, "permittivity_at_633_nm": {"ε1": -8.8, "ε2": 12}, "interband_ε2": {"0.5 eV": 65, "0.75 eV": 44, "1 eV": 35, "1.25 eV": 33, "1.5 eV": 24, "2 eV": 11, "3 eV": 4.3, "5 eV": 4.2}, "plasmonic_quality_−ε1/ε2_at_633_nm": 0.75, "colour_CIELAB": {"L*": 82, "a*": 3, "b*": 3, "C*": 4}, "sunlight_absorbed_by_an_opaque_piece_percent": 38, "daylight_through_a_10_nm_film_percent": 39, "width_of_hyperbolic_range_eV": 0.0, "absorption_of_a_small_sphere_in_water_um2_per_um3": {"400 to 700 nm": 36, "700 to 1350 nm": 5.1}, "mean_interband_ε2_from_800_to_2500_nm": 38}, "ground_state": {"method": "r²SCAN", "program": "dft", "energy_above_hull_meV_per_atom": 0, "magnetic_order": "none"}, "notes_on_the_results": {"notes": ["The free electrons' plasma energy is 2.15 eV (2.2 across c and 2.0 along c). The mean ε₁ first rises through zero at 0.32 eV, but with an ε₂ of 88 that is too damped to count as a plasmon. The lowest zero that is sharp, or has little loss, is the plasmon at 9.80 eV.", "Up to 8 eV, the mean ε₂ of the transitions between bands has a local peak of 4.2 at 4.9 eV. It is already over 1 at 0.3 eV, the lowest energy that is looked at, so no onset is given. A clear window, in which it stays under 1 just above the plasmon, is looked for only where the plasmon lies under 5 eV.", "At 633 nm, depending on the polarisation, it reflects 64% across c and 66% along c, a contrast of 2 points.", "Between 0.5 and 5 eV, a small sphere of it in water absorbs with its most prominent peak at 4.20 eV, where its cross-section for each volume is 84 μm² per μm³ and ε is −1.3 + 3.2i for the polarisation that absorbs most. The sphere's plasmon needs ε₁ near −3.5 and a small ε₂.", "From 4.53 eV to 4.88 eV, ε₁ is negative for one polarisation and positive for another, and that is the widest of several such stretches. But to count as hyperbolic it has to be larger in size than ε₂ in both, and no such range is 0.05 eV wide. Within that stretch it comes nearest at 4.62 eV, where ε is 0.51 + 3.2i across c and −0.57 + 3.7i along c."]}, "run_times": {"this_property": ["r²SCAN single point with independent-particle optics (16 atoms, 147 k-points, 294 bands, k·p interpolation between the k-points): 4.3 min on 4 vCPUs (AMD EPYC)."]}}